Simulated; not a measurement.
{"formula": "BaSrHfSnO6", "space_group": "F-43m", "property": "band gap", "method": {"name": "HSE06, without phonons or spin–orbit coupling, but for the values that name the coupling", "program": "dft"}, "notes": ["The change that spin–orbit coupling makes to the gap is from HSE06 made self-consistent with it."], "structure": {"cell": {"a": 8.242}, "sites": [["Ba", "4a", 0, 0, 0], ["Sr", "4b", 0.5, 0.5, 0.5], ["Hf", "4c", 0.25, 0.25, 0.25], ["Sn", "4d", 0.75, 0.75, 0.75], ["O", "24g", -0.0008, 0.25, 0.25]], "relaxed_in": "r²SCAN", "starting_structure": "a calculated one from the Materials Project"}, "values": {"band_gap_eV": 5.81, "gap_type": "direct", "valence_top_at": "Γ", "conduction_bottom_at": "Γ", "least_direct_gap_eV": 5.81, "band_gap_with_spin_orbit_eV": 5.81, "least_direct_gap_with_spin_orbit_eV": 5.81}, "ground_state": {"method": "r²SCAN", "program": "dft", "energy_above_hull_meV_per_atom": 19, "band_gap_eV": 4.88, "band_gap_with_spin_orbit_eV": 4.88, "magnetic_order": "none"}, "notes_on_the_results": {"on_the_method": {"known_error": "In our tests on crystals other than halides to which it gave 4 to 6 eV, HSE06 missed 14 measured band gaps by 0.4 eV on average, nearly always too narrow, and 28 edges of absorption by as much, either way."}}, "run_times": {"this_property": ["HSE06 single point with band energies (10 atoms, 4×4×4 k-mesh, bands at 1 k-point): 17 s on 16 vCPUs (AMD EPYC).", "HSE06 single point (10 atoms, 3×3×3 k-mesh): 8 s on 16 vCPUs (AMD EPYC).", "HSE06+SOC single point (10 atoms, 3×3×3 k-mesh): 23 s on 16 vCPUs (AMD EPYC).", "Together these used 13 vCPU-minutes."]}}